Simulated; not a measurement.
{"formula": "EuNiIO6", "space_group": "P312", "property": "Mössbauer parameters", "of": {"nucleus": "151Eu"}, "method": {"name": "r²SCAN", "program": "dft", "known_error": "In our tests its isomer shifts missed 26 measured ones by 1.3 mm/s on average, of a range of 14."}, "notes": ["The parameters are for atoms at rest. Velocities are for the γ ray of 21.54 keV. The coupling is eQVzz, for the ground level's tabulated quadrupole moment Q of +903 mb (Stone, IAEA, INDC(NDS)-0833, 2021).", "The isomer shift is against EuF₃, from the density at the nucleus by a straight line that is fitted to the measured shifts of 26 sites. It spreads the shifts of Eu(II) about half as widely again as they are measured. For Eu(III) it has held only in oxides and a fluoride. Beside Cl and Br, r²SCAN left that ion partly divalent, and its shift 4 mm/s too low. We haven't compared this nucleus's calculated couplings with measured ones.", "Spin–orbit coupling is left out, which can move the gradients at and beside Eu and I. In our tests it moved some heavy elements' by next to nothing, and Bi's in Bi₂Se₃ by over half.", "The gradients are those of the magnetic state, whose order, uneven filling of the orbitals or slight distortion can give a site a gradient or an asymmetry that the structure's symmetry forbids.", "In a metal, Eu that is really trivalent or of intermediate valence can come out too nearly divalent, with a shift that is several mm/s too low.", "The remaining notes are on the crystal's structure and ground state.", "r²SCAN can make the volume of a compound of divalent Eu 5% too small. It also binds trivalent Eu too weakly, by about 0.6 eV for each Eu atom beyond its usual error, in our test against measurement.", "r²SCAN can give a metal moments that are too large, or that the real one lacks, and can choose the wrong order."], "caution": "The crystal's structure or ground state is in some doubt; see the notes after the results.", "values": {"sites": {"Eu": {"isomer_shift_mm_per_s": -1.8, "quadrupole_coupling_mm_per_s": null}}}, "structure": {"cell": {"a": 5.136, "c": 5.04}, "sites": [["Eu", "1a", 0, 0, 0], ["Ni", "1d", "1/3", "2/3", 0.5], ["I", "1f", "2/3", "1/3", 0.5], ["O", "6l", 0.3761, 0.0199, 0.7121]], "relaxed_in": "r²SCAN", "starting_structure": "a guess, made by putting other elements into another crystal's structure, and relaxing or resizing it with learned potentials"}, "ground_state": {"method": "r²SCAN", "program": "dft", "energy_above_hull_meV_per_atom": 0, "magnetic_order": "ferromagnetic", "kind_of_order_is_decided_in_this_method": false}, "notes_on_the_results": {"notes": ["At Eu the calculation gives a quadrupole coupling eQVzz of −11.94 mm/s, from Vzz = −9.50 along c and η = 0.10, with Vzz in 10²¹ V/m².", "No quadrupole coupling is given as a value, since the f shell isn't half full, and this calculation can't be relied on for which of its orbitals are filled.", "No hyperfine field is given, since in our tests at Eu and Gd its contact part was 3 to 8 times the whole measured field.", "The remaining notes are on the crystal's structure and ground state.", "Its Eu has a moment of about 6 μB, which marks it as trivalent, or nearly so. The real trivalent ion has no moment in its ground state, since its orbital moment, which is left out here, cancels its spin. r²SCAN also puts its one empty majority-spin 4f level at or just above the Fermi level, which closes any real gap or makes it far too narrow.", "The magnetic order is undecided, since the lowest states are too close to rank with confidence.", "A distortion to a lower symmetry strains the crystal by up to 0.9% and shifts atoms by up to 0.02 Å, which is averaged out in the structure that is given.", "r²SCAN puts europium's filled 4f states too high, which often closes a gap, and then makes its magnetic order unreliable. In that functional the crystal's electrons nearly fill whole bands, so the real one may well be a semiconductor."]}, "run_times": {"this_property": ["r²SCAN single point with electric field gradients, 2 runs (9 atoms, spin-polarised): 4.2 min (1,617 k-points) and 10 min (3,456 k-points) on 16 vCPUs (Intel Xeon)."]}}